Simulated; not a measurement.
{"material": "amorphous Si₅₆N₄₄ at 2.384 g/cm³", "family": "covalent amorphous films", "design": {"base": "Si", "second": "N", "second_percent": 44, "third": null, "third_percent": 0, "fourth": null, "fourth_percent": 0, "packing": 85}, "nominal_atomic_percent": {"N": 44.0, "Si": 56.0}, "method": "One cell of this glass, which learned potentials quenched from the melt and DFT then relaxed. One cell's values scatter about the glass's. Springs hindered gas molecules from forming while it was hot, and where there is Si they also hinder any O from bonding to C or H. The density is an input. So fast a quench leaves far more dangling bonds than a real film has, and the composition may really crystallise or unmix. VASP then calculated the cells in r²SCAN+rVV10 at one k-point, without spin. A cell counts as relaxed if no force is over 0.15 eV/Å. A learned potential proposes how the ions follow a strain or a field, and directions in which it slides are pinned. That can leave one cell's modulus a fifth too high. The moduli are Voigt's averages, an upper bound. Neighbours are counted within 0.4 Å of the sum of their covalent radii but not across four-membered rings, and their means are over the atoms other than hydrogen. The mean bond length averages each kind of bond's median, and leaves out bonds to hydrogen. The formation energy is from the elements' crystals and molecules, whose runs had their own cutoff and k-meshes, with no correction. The electrons' responses are plain r²SCAN's. The spectrum is of independent electrons on a finer mesh, with the empty bands raised by HSE06's shift. The index is at 633 nm, from ε∞ in a finite field, with that spectrum's dispersion. A defect's absorption can pull a cell's index below √ε∞.", "check_against_measurements": {"summary": "Against measurements on deposited films, at their measured densities, this method's mean error, and its root-mean-square error in a change, were: Young's modulus 15% high and 31% (9 cases, and 4 with no value); index 31% high and 76% (10 cases, and 7 with no value); dielectric constant κ 4% low and 23% (13 cases, and 1 with no value). Over amorphous materials of all sorts, they were 1% high and 2% for 50 bond lengths, and 1% high and 13% for 53 coordination numbers. The index did no better than predicting no change. No formation energy or thermal conductivity was compared.", "properties": {"Young's modulus": {"bar": "missed, with an error in a change of 31%, against a bar of 22% and 143% for predicting no change", "least_change_taken_as_resolved": "37%"}, "dielectric constant κ": {"bar": "missed, with an error in a change of 23%, against a bar of 15% and 40% for predicting no change", "least_change_taken_as_resolved": "27%"}, "mean bond length": {"bar": "missed, with an error in a change of 2.7% among films, against a bar of 2% and 22% for predicting no change", "least_change_taken_as_resolved": "4%"}, "mean coordination number": {"bar": "missed, with an error in a change of 13% (15% among films), against a bar of 10% and 69% for predicting no change", "least_change_taken_as_resolved": "17%"}}, "failed": {"refractive index": "an error in a change of 76%, against a bar of 3.5% and 18% for predicting no change"}}, "atoms_in_the_cell": {"N": 44, "Si": 56}, "density_g_per_cm3": 2.384, "youngs_modulus_gpa": 158.813, "mean_coordination": 3.5, "mean_bond_length_angstrom": 1.911, "formation_energy_ev_per_atom": -0.683, "pressure_gpa": -2.657, "static_dielectric_constant": 8.822, "refractive_index": 2.717, "bulk_modulus_gpa": 99.838, "shear_modulus_gpa": 64.303, "electronic_dielectric_constant": 5.766, "hse06_gap_between_levels_at_gamma_ev": 1.723, "failures": [], "structure_from_the_learned_potential": {"cubic_cell_side_angstrom": 11.51, "positions_angstrom": {"N": [[6.741, 0.833, 6.394], [10.74, 6.955, 2.837], [5.587, 6.461, 10.007], [2.094, 7.687, 6.258], [4.116, 4.804, 3.333], [4.425, 7.224, 7.571], [0.071, 2.115, 8.706], [1.212, 8.593, 3.583], [0.881, 1.157, 6.205], [4.948, 2.285, 8.09], [3.334, 5.195, 5.85], [3.346, 7.94, 0.071], [2.408, 2.851, 4.664], [11.03, 10.349, 6.399], [3.522, 9.888, 7.753], [10.258, 7.691, 5.754], [6.207, 8.224, 0.459], [7.984, 6.875, 2.52], [5.723, 3.584, 10.57], [2.071, 7.995, 9.105], [3.9, 4.686, 8.572], [5.294, 6.555, 2.025], [3.958, 7.852, 4.144], [8.702, 5.903, 7.174], [9.276, 5.396, 4.636], [2.417, 10.239, 5.318], [7.654, 2.023, 8.806], [2.268, 6.471, 2.103], [5.393, 9.894, 5.618], [9.493, 8.469, 8.363], [6.873, 7.245, 5.152], [8.293, 9.863, 5.954], [6.364, 9.12, 3.134], [11.266, 6.316, 8.239], [1.046, 6.185, 10.945], [10.744, 3.857, 6.699], [3.823, 0.775, 6.166], [9.625, 1.276, 6.869], [6.795, 4.714, 3.861], [7.962, 3.335, 6.11], [6.011, 5.141, 6.646], [5.157, 2.976, 5.293], [0.778, 6.01, 4.519], [3.862, 5.467, 11.506]], "Si": [[8.452, 9.774, 7.751], [4.702, 4.955, 10.1], [5.877, 7.384, 8.555], [9.214, 4.529, 6.177], [9.974, 9.374, 5.37], [5.201, 1.696, 6.462], [2.428, 8.6, 4.799], [10.53, 8.727, 9.823], [6.899, 10.857, 5.461], [8.684, 1.413, 10.136], [5.598, 0.899, 1.41], [6.005, 2.268, 9.426], [4.398, 5.551, 7.125], [4.328, 10.22, 9.291], [0.477, 4.882, 7.513], [8.023, 1.871, 7.062], [10.615, 10.384, 1.355], [3.329, 3.061, 8.141], [6.484, 4.005, 5.437], [5.619, 8.453, 4.62], [7.386, 11.427, 11.428], [11.475, 9.876, 3.528], [3.801, 6.487, 3.008], [10.133, 11.254, 7.592], [11.108, 2.153, 7.001], [5.094, 0.496, 10.692], [1.176, 3.341, 9.232], [10.6, 6.49, 4.528], [10.963, 0.691, 9.51], [8.738, 0.338, 1.807], [4.919, 7.072, 0.023], [2.695, 9.016, 10.412], [7.771, 6.118, 4.059], [0.808, 11.061, 5.45], [0.444, 10.454, 10.794], [3.841, 10.607, 6.209], [9.945, 7.108, 7.402], [2.44, 1.933, 6.019], [2.5, 6.429, 0.365], [9.474, 8.558, 0.317], [6.243, 3.227, 0.755], [8.57, 2.596, 0.716], [6.838, 10.859, 3.071], [0.941, 6.97, 3.054], [9.509, 6.675, 1.671], [3.679, 3.875, 4.721], [6.525, 9.497, 8.989], [1.784, 5.964, 5.929], [7.354, 9.14, 11.092], [0.255, 4.609, 11.016], [0.621, 7.144, 9.504], [2.983, 8.189, 7.657], [6.568, 7.794, 2.05], [7.082, 6.486, 6.816], [5.646, 4.802, 2.553], [9.884, 4.537, 0.655]]}}, "structure_relaxed_by_dft": {"cubic_cell_side_angstrom": 11.51, "positions_angstrom": {"N": [[6.744, 0.815, 6.414], [10.741, 6.929, 2.819], [5.62, 6.511, 9.889], [2.073, 7.689, 6.256], [4.084, 4.762, 3.349], [4.406, 7.237, 7.536], [0.112, 2.106, 8.711], [1.201, 8.598, 3.577], [0.88, 1.134, 6.225], [4.947, 2.291, 8.093], [3.311, 5.17, 5.857], [3.325, 8.004, 0.001], [2.409, 2.783, 4.661], [11.008, 10.333, 6.413], [3.537, 9.898, 7.748], [10.259, 7.665, 5.763], [6.175, 8.166, 0.463], [7.99, 6.858, 2.512], [5.745, 3.624, 10.569], [2.024, 8.054, 9.079], [3.919, 4.7, 8.571], [5.357, 6.527, 2.265], [3.933, 7.86, 4.167], [8.698, 5.883, 7.17], [9.284, 5.367, 4.633], [2.409, 10.239, 5.33], [7.662, 2.035, 8.812], [2.294, 6.51, 2.095], [5.389, 9.878, 5.617], [9.487, 8.451, 8.367], [6.891, 7.235, 5.126], [8.288, 9.832, 5.986], [6.359, 9.111, 3.126], [11.254, 6.296, 8.259], [1.115, 6.165, 10.916], [10.754, 3.846, 6.718], [3.825, 0.762, 6.185], [9.631, 1.262, 6.885], [6.814, 4.674, 3.887], [7.965, 3.318, 6.123], [6.006, 5.139, 6.626], [5.154, 2.954, 5.297], [0.784, 6.008, 4.51], [3.975, 5.593, 11.499]], "Si": [[8.447, 9.758, 7.771], [4.759, 4.997, 10.07], [5.887, 7.429, 8.449], [9.219, 4.509, 6.181], [9.958, 9.347, 5.385], [5.205, 1.684, 6.471], [2.415, 8.609, 4.802], [10.496, 8.708, 9.839], [6.905, 10.829, 5.49], [8.688, 1.405, 10.134], [5.671, 0.95, 1.419], [6.015, 2.292, 9.43], [4.399, 5.552, 7.107], [4.31, 10.273, 9.288], [0.471, 4.881, 7.518], [8.03, 1.858, 7.071], [10.576, 10.376, 1.375], [3.335, 3.077, 8.161], [6.484, 3.976, 5.445], [5.607, 8.433, 4.617], [7.367, 11.433, 11.393], [11.456, 9.861, 3.543], [3.813, 6.475, 3.056], [10.13, 11.24, 7.607], [11.117, 2.137, 7.012], [5.07, 0.567, 10.725], [1.221, 3.326, 9.235], [10.599, 6.47, 4.52], [10.961, 0.7, 9.494], [8.683, 0.352, 1.794], [4.886, 7.18, 11.32], [2.623, 9.092, 10.381], [7.774, 6.096, 4.046], [0.795, 11.045, 5.476], [0.375, 10.445, 10.797], [3.846, 10.599, 6.202], [9.936, 7.083, 7.409], [2.444, 1.91, 6.048], [2.54, 6.475, 0.371], [9.434, 8.568, 0.329], [6.272, 3.289, 0.761], [8.585, 2.654, 0.681], [6.86, 10.825, 3.115], [0.942, 6.969, 3.043], [9.498, 6.668, 1.655], [3.66, 3.837, 4.73], [6.503, 9.508, 8.992], [1.772, 5.965, 5.931], [7.306, 9.141, 11.112], [0.318, 4.584, 11.035], [0.613, 7.146, 9.513], [2.97, 8.205, 7.645], [6.546, 7.748, 2.066], [7.084, 6.484, 6.766], [5.641, 4.798, 2.614], [9.901, 4.567, 0.61]]}}, "run_times": ["melt and quenches on learned NEPs in LAMMPS, and an anneal on PET-MAD-S 1.6, 6 runs (100 atoms): 4,711 to 5,543 s each on 4 vCPUs (AMD EPYC).", "r²SCAN+rVV10 relaxation in VASP, 6 runs (100 atoms): 404 to 838 s each on 16 vCPUs (AMD EPYC, Intel Xeon).", "r²SCAN response to a field in VASP, 3 runs (100 atoms): 850 to 1,832 s each on 16 vCPUs (AMD EPYC, Intel Xeon).", "r²SCAN response to a field in VASP (again, by damped steps, as the Born charges had missed their sum rule), 3 runs (100 atoms): 3,353 to 4,739 s each on 16 vCPUs (AMD EPYC).", "r²SCAN+rVV10 force constants in VASP, 3 runs (100 atoms): 445 to 784 s each on 16 vCPUs (AMD EPYC, Intel Xeon).", "r²SCAN+rVV10 elastic constants in VASP, 6 runs (100 atoms): 790 to 1,394 s each on 16 vCPUs (AMD EPYC, Intel Xeon).", "HSE06 levels in VASP, 4 runs (100 atoms): 124 to 180 s each on 16 vCPUs (AMD EPYC).", "r²SCAN optical spectrum in VASP, 4 runs (100 atoms): 305 to 549 s each on 16 vCPUs (AMD EPYC, Intel Xeon).", "r²SCAN response to a field in VASP, with no result: 5,510 s on 16 vCPUs (AMD EPYC)."]}